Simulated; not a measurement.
{"material": "amorphous Zr₅₇Mg₄₃ oxide", "family": "amorphous high-κ oxides", "design": {"base": "Zr", "second": "Mg", "second_percent": 43, "third": null, "third_percent": 0, "fourth": null, "fourth_percent": 0, "nitrogen": 0}, "nominal_atomic_percent": {"Mg": 16.73, "O": 61.09, "Zr": 22.18}, "method": "One cell of this glass, which learned potentials quenched from the melt and DFT then relaxed. One cell's values scatter about the glass's. Springs kept the hot anions from pairing. So fast a quench leaves more disorder than a real glass has, and the composition may really crystallise or unmix. VASP then calculated the cells in r²SCAN+rVV10 at one k-point, without spin. A learned potential proposes how the ions follow a strain or a field, and directions in which it slides are pinned. That can leave one cell's modulus a fifth too high. The moduli are Voigt's averages, an upper bound. Neighbours are counted within 1.32 times the cation's usual distance to its three nearest anions, and their means are over the cations. The mean bond length averages each kind of bond's median. The formation energy is from the elements' crystals and molecules, with no correction. The electrons' responses are plain r²SCAN's. The spectrum is of independent electrons on a finer mesh, with the empty bands raised by HSE06's shift. Tauc's line is fitted where α is 30,000 to 200,000 per cm, and no gap is given where it ends well below the cells' lowest transitions. The index is at 633 nm, from ε∞ in a finite field, with that spectrum's dispersion.", "check_against_measurements": {"summary": "Against measurements on dense films and bulk glasses of oxides and oxynitrides, this method's mean error, and its root-mean-square error in a change, were: density 1% low and 5% (45 cases); Young's modulus 18% low and 21% (29 cases); index 1% high and 3% (34 cases); dielectric constant κ 3% low and 37% (76 cases); Tauc gap 13% low and 23% (31 cases, and 1 with no value). Over amorphous materials of all sorts, they were 1% high and 2% for 50 bond lengths, and 1% high and 13% for 53 coordination numbers. No formation energy or thermal conductivity was compared.", "properties": {"density": {"bar": "met", "least_change_taken_as_resolved": "12%"}, "Young's modulus": {"bar": "missed, with an error in a change of 21% (23% among films), against a bar of 11% and 64% for predicting no change", "least_change_taken_as_resolved": "26%"}, "refractive index": {"bar": "missed, with an error in a change of 4.1% among films, against a bar of 3.5% and 19% for predicting no change", "least_change_taken_as_resolved": "7%"}, "dielectric constant κ": {"bar": "missed, with an error in a change of 37% (45% among films), against a bar of 15% and 90% for predicting no change", "least_change_taken_as_resolved": "57%"}, "Tauc gap": {"bar": "missed, with an error in a change of 23%, against a bar of 9% and 39% for predicting no change", "least_change_taken_as_resolved": "26%"}, "mean bond length": {"bar": "missed, with an error in a change of 2.7% among films, against a bar of 2% and 22% for predicting no change", "least_change_taken_as_resolved": "4%"}, "mean coordination number": {"bar": "missed, with an error in a change of 13% (15% among films), against a bar of 10% and 69% for predicting no change", "least_change_taken_as_resolved": "17%"}}}, "known_limit": "In the comparison with measurements, five of nine films with much La or Zr had a calculated κ of 1.6 to 1.8 times the measured one, though two of LaLuO₃ had a third too little. So a rise in κ that comes from adding either may not be real.", "atoms_in_the_cell": {"Mg": 17, "O": 61, "Zr": 22}, "density_g_per_cm3": 4.315, "youngs_modulus_gpa": 112.326, "mean_coordination": 5.41, "mean_bond_length_angstrom": 2.071, "formation_energy_ev_per_atom": -3.354, "bulk_modulus_gpa": 102.703, "shear_modulus_gpa": 42.622, "failures": [], "structure_from_the_learned_potential": {"cubic_cell_side_angstrom": 10.931, "positions_angstrom": {"Mg": [[10.793, 4.457, 9.393], [2.049, 2.519, 2.737], [9.228, 0.984, 6.566], [8.005, 9.941, 4.488], [5.226, 8.733, 9.383], [3.799, 4.086, 0.74], [4.892, 9.891, 5.853], [10.717, 9.104, 4.882], [2.689, 9.749, 7.426], [2.541, 10.304, 3.879], [8.844, 4.806, 7.212], [2.358, 7.388, 5.647], [5.555, 10.106, 2.773], [10.739, 0.738, 3.621], [0.079, 0.887, 0.095], [5.487, 7.366, 3.817], [1.638, 9.475, 10.332]], "O": [[8.303, 2.983, 0.722], [3.491, 10.103, 2.171], [7.692, 5.632, 0.471], [0.42, 7.818, 6.062], [7.138, 6.55, 2.892], [2.103, 4.635, 2.013], [10.509, 6.667, 2.172], [4.878, 4.967, 2.365], [6.813, 9.983, 9.492], [8.876, 0.669, 0.074], [10.725, 4.531, 0.43], [9.31, 5.356, 5.284], [6.504, 2.516, 2.906], [2.439, 0.765, 7.352], [0.002, 2.358, 9.492], [7.815, 1.399, 5.19], [2.505, 6.743, 7.546], [4.687, 6.008, 5.165], [4.142, 1.34, 9.473], [1.707, 5.657, 4.919], [10.745, 5.314, 7.544], [4.801, 5.052, 8.481], [3.129, 3.327, 4.223], [4.324, 0.646, 4.568], [3.35, 7.298, 3.219], [8.63, 8.636, 0.683], [0.457, 1.798, 1.765], [1.882, 0.547, 10.369], [6.899, 2.208, 8.857], [1.634, 1.122, 4.263], [6.077, 9.097, 4.54], [2.956, 9.263, 5.518], [5.736, 0.412, 1.007], [7.07, 5.494, 7.507], [9.473, 8.212, 8.672], [4.605, 9.675, 7.846], [0.561, 9.801, 3.156], [9.243, 8.384, 3.729], [10.721, 9.862, 0.05], [7.515, 10.485, 2.748], [0.941, 6.22, 9.743], [6.01, 0.499, 6.564], [1.699, 3.19, 6.87], [6.825, 3.854, 5.253], [8.591, 4.446, 2.876], [5.7, 4.048, 0.029], [4.654, 2.872, 6.38], [3.396, 2.244, 1.344], [3.26, 6.29, 0.181], [1.324, 9.036, 8.541], [2.474, 3.856, 9.709], [6.133, 7.123, 10.035], [5.502, 8.309, 1.821], [10.819, 3.532, 3.943], [9.621, 2.99, 6.412], [3.686, 9.275, 10.571], [1.413, 8.09, 0.998], [9.794, 10.703, 5.205], [9.097, 0.452, 8.422], [9.128, 1.772, 3.001], [8.716, 4.27, 9.16]], "Zr": [[2.833, 1.89, 5.674], [5.483, 4.779, 6.517], [1.114, 5.977, 0.856], [2.996, 5.711, 9.12], [2.082, 1.988, 8.93], [9.035, 6.384, 3.621], [6.729, 5.134, 9.579], [10.092, 3.331, 1.882], [3.294, 5.233, 3.658], [6.705, 4.328, 1.84], [0.455, 4.392, 5.812], [8.686, 3.149, 4.583], [3.518, 8.15, 1.368], [0.29, 7.445, 7.991], [5.76, 0.555, 8.494], [8.878, 9.791, 9.693], [8.717, 2.231, 9.588], [3.816, 0.568, 0.492], [10.491, 8.754, 1.78], [5.898, 1.905, 5.01], [7.543, 1.133, 1.656], [7.084, 7.477, 0.898]]}}, "structure_relaxed_by_dft": {"cubic_cell_side_angstrom": 10.933, "positions_angstrom": {"Mg": [[10.775, 4.468, 9.389], [2.049, 2.53, 2.751], [9.226, 0.985, 6.569], [8.007, 9.929, 4.487], [5.231, 8.736, 9.386], [3.79, 4.07, 0.732], [4.896, 9.896, 5.852], [10.727, 9.113, 4.871], [2.69, 9.761, 7.426], [2.547, 10.323, 3.88], [8.842, 4.798, 7.205], [2.366, 7.392, 5.637], [5.568, 10.09, 2.763], [10.746, 0.743, 3.626], [0.085, 0.886, 0.111], [5.493, 7.368, 3.813], [1.636, 9.48, 10.328]], "O": [[8.307, 2.982, 0.72], [3.497, 10.107, 2.174], [7.691, 5.63, 0.461], [0.419, 7.811, 6.047], [7.136, 6.536, 2.886], [2.089, 4.627, 2.007], [10.508, 6.671, 2.16], [4.87, 4.974, 2.357], [6.814, 9.982, 9.496], [8.882, 0.662, 0.084], [10.725, 4.533, 0.418], [9.313, 5.356, 5.287], [6.521, 2.529, 2.922], [2.441, 0.769, 7.364], [0.007, 2.359, 9.506], [7.816, 1.4, 5.187], [2.511, 6.722, 7.529], [4.686, 6.011, 5.15], [4.146, 1.34, 9.488], [1.7, 5.667, 4.903], [10.742, 5.318, 7.544], [4.799, 5.047, 8.482], [3.127, 3.343, 4.237], [4.32, 0.647, 4.58], [3.331, 7.311, 3.224], [8.632, 8.626, 0.673], [0.458, 1.805, 1.779], [1.887, 0.544, 10.393], [6.904, 2.207, 8.863], [1.634, 1.134, 4.275], [6.078, 9.102, 4.534], [2.952, 9.273, 5.519], [5.745, 0.424, 1.011], [7.069, 5.481, 7.51], [9.48, 8.213, 8.671], [4.604, 9.682, 7.848], [0.562, 9.816, 3.143], [9.246, 8.386, 3.723], [10.726, 9.866, 0.043], [7.527, 10.481, 2.745], [0.944, 6.22, 9.731], [6.025, 0.496, 6.567], [1.699, 3.203, 6.885], [6.821, 3.859, 5.26], [8.597, 4.453, 2.87], [5.696, 4.038, 0.038], [4.656, 2.866, 6.391], [3.401, 2.237, 1.372], [3.254, 6.292, 0.186], [1.34, 9.022, 8.539], [2.503, 3.852, 9.74], [6.112, 7.116, 10.045], [5.495, 8.293, 1.834], [10.824, 3.551, 3.936], [9.628, 2.986, 6.399], [3.691, 9.284, 10.578], [1.41, 8.096, 0.993], [9.795, 10.708, 5.203], [9.104, 0.456, 8.428], [9.135, 1.782, 3.004], [8.726, 4.263, 9.156]], "Zr": [[2.833, 1.901, 5.69], [5.472, 4.783, 6.517], [1.107, 5.974, 0.843], [3.004, 5.719, 9.124], [2.084, 1.995, 8.946], [9.042, 6.382, 3.618], [6.721, 5.124, 9.58], [10.101, 3.341, 1.888], [3.287, 5.243, 3.647], [6.701, 4.335, 1.841], [0.454, 4.404, 5.81], [8.678, 3.153, 4.576], [3.512, 8.148, 1.366], [0.293, 7.442, 7.978], [5.756, 0.551, 8.496], [8.883, 9.794, 9.702], [8.724, 2.237, 9.6], [3.818, 0.563, 0.506], [10.488, 8.758, 1.774], [5.901, 1.901, 5.015], [7.551, 1.134, 1.658], [7.078, 7.472, 0.895]]}}, "run_times": ["melt and quench on the learned potential PET-MAD-S 1.6 (with VASP's single points, to correct its pressure), 6 runs (98 to 100 atoms): 8,895 to 13,829 s each on 4 vCPUs (AMD EPYC).", "r²SCAN+rVV10 relaxation in VASP, 6 runs (98 to 100 atoms): 298 to 474 s each on 16 vCPUs (AMD EPYC, Intel Xeon).", "r²SCAN response to a field in VASP, 4 runs (98 to 100 atoms): 717 to 1,992 s each on 16 vCPUs (AMD EPYC, Intel Xeon).", "r²SCAN+rVV10 force constants in VASP, 4 runs (98 to 100 atoms): 349 to 660 s each on 16 vCPUs (AMD EPYC, Intel Xeon).", "r²SCAN+rVV10 elastic constants in VASP, 6 runs (98 to 100 atoms): 895 to 1,133 s each on 16 vCPUs (AMD EPYC).", "HSE06 levels in VASP, 4 runs (98 to 100 atoms): 151 to 298 s each on 16 vCPUs (AMD EPYC, Intel Xeon).", "r²SCAN optical spectrum in VASP, 4 runs (98 to 100 atoms): 673 to 808 s each on 16 vCPUs (AMD EPYC)."]}